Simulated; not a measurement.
{"formula": "Sc4Ti3O12", "space_group": "P1", "property": "spontaneous polarisation and its reversal", "method": {"name": "r²SCAN, by the Berry phase along a path from a relaxed non-polar structure, at 0 K", "program": "The DFT code, with our own scripts for that structure, the path, the branch and the barrier", "known_error": "In our tests on 22 ferroelectric phases, the polarisation at 0 K was typically 28% from the one measured at finite temperature and usually too high, by half or more in all five with barriers under 5 meV per atom. At worst it was 6.6 times the measured one in SrBi₂Ta₂O₉ and 3.5 times in Sn₂P₂S₆, or 1.9 and 2.3 times other published values, which we took up only after seeing those misses. No measurement tests the barrier or the field."}, "notes": ["The polarisation by this route is the change from the reference, a non-polar structure halfway to the reversed crystal, on the one branch that the Berry phase follows over 7 points of a path from there to the crystal, which are interpolated and not relaxed. It is the charge that this route carries, and one that moves other atoms, or turns whole molecules, can give another size or the opposite sign.", "The components add as vectors along the cell's oblique axes, and so aren't projections.", "The reference was relaxed with its symmetry held, and is given with its own axes, origin and order of sites.", "The shifts of the crystal's sites run from the reference to the crystal, and are measured from the mean of the O atoms.", "The reference is the top of the path. Another route could be easier.", "The ideal field comes from the path's steepest slope of the energy against the polarisation, with the whole crystal turning over at once. Real crystals switch at far lower fields, by moving the walls between domains, if they don't break down first.", "Of two far references that were found, DFT was given only the one that a learned potential, PET-OMat, chose after relaxing each itself. No value here is the potential's.", "Beside a near reference, a far one is taken for the top of the polar well only where a firm path with a low barrier leads to it.", "The remaining notes are on the crystal's structure and ground state.", "In a wide-gap oxide of Ti, V, Nb, Ta, Mo or W, the gap in r²SCAN is typically 0 to 15% below the measured edge of absorption, by our tests."], "caution": "Some of these results are doubtful; see the notes after them.", "values": {"spontaneous_polarisation_μC_per_cm2": null, "switching_barrier_upper_bound_meV_per_atom": 76.7, "polar_well_depth_upper_bound_meV_per_atom": 76.7, "ideal_switching_field_upper_bound_MV_per_cm": 35.6, "polarisation_by_this_route_μC_per_cm2": 51.3, "its_components_along_the_axes_μC_per_cm2": {"a": -44.6, "b": 12.9, "c": -23.0}, "quanta_between_branches_μC_per_cm2": {"a": 46.5, "b": 47.0, "c": 47.7}, "shifts_along_the_polarisation_Å": {"Sc1": 0.11, "Sc2": 0.13, "Sc3": 0.47, "Sc4": -0.02, "Ti1": 0.03, "Ti2": 0.48, "Ti3": 0.47, "O1": 0.17, "O2": 0.11, "O3": -0.15, "O4": 0.17, "O5": -0.52, "O6": 0.3, "O7": 0.13, "O8": 0.09, "O9": 0.0, "O10": 0.34, "O11": -0.76, "O12": 0.1}, "reference_band_gap_eV": 2.51, "reference_energy_above_the_crystal_meV_per_atom": 76.7, "reference_structure": {"space_group": "P-1", "cell": {"a": 5.778, "b": 5.992, "c": 6.253, "alpha": 101.22, "beta": 99.97, "gamma": 95.12}, "sites": [["Sc", "2i", 0.1519, 0.2564, 0.5221], ["Sc", "2i", 0.419, 0.8378, 0.7412], ["Ti", "1a", 0, 0, 0], ["Ti", "2i", 0.281, 0.5928, 0.1904], ["O", "1c", 0, 0.5, 0], ["O", "1f", 0.5, 0, 0.5], ["O", "2i", 0.1, 0.0291, 0.7271], ["O", "2i", 0.1731, 0.6355, 0.4565], ["O", "2i", 0.233, 0.2512, 0.2083], ["O", "2i", 0.3085, 0.8555, 0.0501], ["O", "2i", 0.4068, 0.4634, 0.7617]]}}, "structure": {"cell": {"a": 5.9, "b": 5.964, "c": 6.047, "alpha": 99.46, "beta": 99.46, "gamma": 99.23}, "sites": [["Sc", "1a", 0, 0, 0], ["Sc", "1a", 0.0885, 0.5581, 0.2518], ["Sc", "1a", 0.5379, 0.2988, 0.193], ["Sc", "1a", 0.6964, 0.826, 0.4801], ["Ti", "1a", 0.237, 0.0824, 0.5354], ["Ti", "1a", 0.3799, 0.6953, 0.8724], ["Ti", "1a", 0.7577, 0.3969, 0.7302], ["O", "1a", 0.0671, 0.5955, 0.8984], ["O", "1a", 0.2057, 0.261, 0.2992], ["O", "1a", 0.3012, 0.7737, 0.5581], ["O", "1a", 0.3524, 0.9964, 0.9846], ["O", "1a", 0.4299, 0.3697, 0.7609], ["O", "1a", 0.4641, 0.6295, 0.1807], ["O", "1a", 0.5731, 0.126, 0.4758], ["O", "1a", 0.7016, 0.7491, 0.8108], ["O", "1a", 0.8083, 0.2817, 0.022], ["O", "1a", 0.8169, 0.5037, 0.4577], ["O", "1a", 0.9669, 0.8691, 0.286], ["O", "1a", 0.987, 0.1101, 0.6848]], "relaxed_in": "r²SCAN", "starting_structure": "a calculated one from the Alexandria database"}, "ground_state": {"method": "r²SCAN", "program": "dft", "energy_above_hull_meV_per_atom": 16, "magnetic_order": "none"}, "notes_on_the_results": {"notes": ["The polarisation is given as this route's and not as the crystal's, since the crystal nearly has a centre of symmetry but for the order of its elements. The route takes ions to other sites, and the crystal's own distortion may give far less.", "The path has a gap at every point that was calculated.", "The search went on to far references, which take a large shear, or a shift of over 1.2 Å for some atom or 0.56 Å as a root mean square. Their paths' values are printed only for comparison, since a real crystal may well not switch by so long a route.", "A far one, in space group P-1, lies 17.4 meV per atom below the crystal. Its unrelaxed path's barrier is 396 meV per atom from the crystal's side and 413 from that lower structure's, and it carries 153 μC/cm².", "A far reference lies below the crystal, so the crystal is at best metastable."]}, "run_times": {"this_property": ["r²SCAN relaxation, 2 runs (19 atoms, 48 k-points): 12 s (8 steps) and 18 s (12 steps) on 16 vCPUs (AMD EPYC).", "r²SCAN single point, 2 runs (19 atoms): 12 s (200 k-points) and 14 s (210 k-points) on 16 vCPUs (AMD EPYC).", "r²SCAN single point with band energies, 4 runs (19 atoms, 48 k-points): from 7 s (bands at 44 k-points) to 13 s (bands at 190 k-points) on 16 vCPUs (AMD EPYC), summing to 39 s.", "r²SCAN single point with band energies (19 atoms, 48 k-points, bands at 15 k-points): 11 s on 4 vCPUs (AMD EPYC).", "r²SCAN single point with Berry-phase polarisation, 18 runs (19 atoms): from 28 s (100 k-points) to 52 s (5×5×5 k-mesh) on 16 vCPUs (AMD EPYC), summing to 12 min.", "The learned potential PET-OMat, screening of polarisation-switching paths (19 atoms, 2 paths): 24 s on 4 vCPUs (AMD EPYC).", "Together these used 3.5 vCPU-hours."]}}